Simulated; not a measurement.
{"formula": "C6H16Cl6HfN2S2", "space_group": "P2_1/c", "property": "electric field gradients and quadrupole couplings", "method": {"name": "r²SCAN+rVV10", "program": "dft", "known_error": "In our tests on 74 crystals, 83 quadrupole couplings of various elements lay typically 10% from the measured ones, and within 25% four times in five, though small ones can be far off."}, "notes": ["The gradients are for atoms at rest. Vzz is the tensor's principal value of largest size. A coupling is the size of eQVzz/h, for the isotope's tabulated quadrupole moment Q (Stone, IAEA, INDC(NDS)-0833, 2021). A site's number counts its element's sites in the structure's order.", "Spin–orbit coupling is left out, which can move the gradients at and beside Hf. In our tests it moved some heavy elements' by next to nothing, and Bi's in Bi₂Se₃ by over half.", "Our tests had no ²H, and no ¹⁴N in a molecule. Where water or a CH₃, NH₃ or NH₄ group turns, a measured coupling is an average, and can be far smaller.", "The remaining notes are on the crystal's structure and ground state.", "In a crystal of molecules, the gap in r²SCAN+rVV10 was typically 35 to 45% narrower than by G₀W₀ in our tests."], "caution": "Some of these results are doubtful; see the notes after them.", "structure": {"cell": {"a": 7.713, "b": 15.336, "c": 7.737, "beta": 109.73}, "sites": [["N", "4e", 0.3525, 0.1477, 0.6728], ["H", "4e", 0.0986, 0.2083, 0.6136], ["H", "4e", 0.194, 0.2123, 0.4358], ["H", "4e", 0.1577, 0.0482, 0.59], ["H", "4e", 0.2851, 0.219, 0.1313], ["H", "4e", 0.3065, 0.0584, 0.4591], ["H", "4e", 0.2652, 0.7228, 0.4722], ["H", "4e", 0.3909, 0.0122, 0.685], ["H", "4e", 0.4162, 0.6026, 0.6307], ["Hf", "2a", 0, 0, 0], ["C", "4e", 0.226, 0.2174, 0.5838], ["C", "4e", 0.2992, 0.0603, 0.5976], ["C", "4e", 0.503, 0.1598, 0.8094], ["S", "4e", 0.4143, 0.7407, 0.1], ["Cl", "4e", 0.08, 0.6102, 0.3078], ["Cl", "4e", 0.1093, 0.6002, 0.7627], ["Cl", "4e", 0.313, 0.0588, 0.08]], "relaxed_in": "r²SCAN+rVV10", "starting_structure": "a measured one from the Crystallography Open Database"}, "values": {"sites": {"N": {"Vzz_1e21_V_per_m2": -3.74, "asymmetry": 0.07, "isotope": "14N", "quadrupole_coupling_size_MHz": 1.85, "highest_NQR_line_MHz": 1.42}, "H1": {"Vzz_1e21_V_per_m2": 2.68, "asymmetry": 0.07, "isotope": "2H", "quadrupole_coupling_size_MHz": 0.185, "highest_NQR_line_MHz": 0.142}, "H2": {"Vzz_1e21_V_per_m2": 2.74, "asymmetry": 0.08, "isotope": "2H", "quadrupole_coupling_size_MHz": 0.19, "highest_NQR_line_MHz": 0.146}, "H3": {"Vzz_1e21_V_per_m2": 2.71, "asymmetry": 0.09, "isotope": "2H", "quadrupole_coupling_size_MHz": 0.187, "highest_NQR_line_MHz": 0.144}, "H4": {"Vzz_1e21_V_per_m2": 2.7, "asymmetry": 0.1, "isotope": "2H", "quadrupole_coupling_size_MHz": 0.187, "highest_NQR_line_MHz": 0.145}, "H5": {"Vzz_1e21_V_per_m2": 2.69, "asymmetry": 0.08, "isotope": "2H", "quadrupole_coupling_size_MHz": 0.186, "highest_NQR_line_MHz": 0.143}, "H6": {"Vzz_1e21_V_per_m2": 1.8, "asymmetry": 0.17, "isotope": "2H", "quadrupole_coupling_size_MHz": 0.125, "highest_NQR_line_MHz": 0.099}, "H7": {"Vzz_1e21_V_per_m2": 2.72, "asymmetry": 0.1, "isotope": "2H", "quadrupole_coupling_size_MHz": 0.188, "highest_NQR_line_MHz": 0.146}, "H8": {"Vzz_1e21_V_per_m2": 2.61, "asymmetry": 0.08, "isotope": "2H", "quadrupole_coupling_size_MHz": 0.181, "highest_NQR_line_MHz": 0.139}, "Hf": {"Vzz_1e21_V_per_m2": -2.51, "asymmetry": 0.75, "isotope": "177Hf", "quadrupole_coupling_size_MHz": 205, "highest_NQR_line_MHz": 41.2}, "C1": {"Vzz_1e21_V_per_m2": 3.82, "asymmetry": 0.1}, "C2": {"Vzz_1e21_V_per_m2": 4.18, "asymmetry": 0.1}, "C3": {"Vzz_1e21_V_per_m2": 3.47, "asymmetry": 0.83}, "S": {"Vzz_1e21_V_per_m2": 17.9, "asymmetry": 0.86, "isotope": "33S", "quadrupole_coupling_size_MHz": 30.1, "highest_NQR_line_MHz": 16.8}, "Cl1": {"Vzz_1e21_V_per_m2": 6.36, "asymmetry": 0.32, "Vzz_axis": "towards a neighbouring Hf", "isotope": "35Cl", "quadrupole_coupling_size_MHz": 12.6, "highest_NQR_line_MHz": 6.39}, "Cl2": {"Vzz_1e21_V_per_m2": 6.7, "asymmetry": 0.08, "Vzz_axis": "towards a neighbouring Hf", "isotope": "35Cl", "quadrupole_coupling_size_MHz": 13.2, "highest_NQR_line_MHz": 6.63}, "Cl3": {"Vzz_1e21_V_per_m2": 6.24, "asymmetry": 0.06, "Vzz_axis": "towards a neighbouring Hf", "isotope": "35Cl", "quadrupole_coupling_size_MHz": 12.3, "highest_NQR_line_MHz": 6.17}}}, "ground_state": {"method": "r²SCAN+rVV10", "program": "dft", "energy_above_hull_meV_per_atom": 133, "magnetic_order": "none"}, "notes_on_the_results": {"notes": ["By Löwdin's projections, Cl1's p orbital along the axis of Vzz holds 1.76 electrons, and the two across it 1.87 each on average; Cl2's p orbital along the axis of Vzz holds 1.77 electrons, and the two across it 1.88 each on average; Cl3's p orbital along the axis of Vzz holds 1.76 electrons, and the two across it 1.87 each on average. These counts move charge from anions to cations, so they compare only between sites with like neighbours, and to about 0.03 electron. In our tests an imbalance of under 0.2 electron followed the gradient poorly.", "Where the asymmetry is near 1, Vzz's sign and axis say little.", "The remaining notes are on the crystal's structure and ground state.", "Its volume ends 8% smaller than in the measured structure from which it began. The calculation leaves out thermal and zero-point expansion."]}, "run_times": {"this_property": ["r²SCAN+rVV10 single point with electric field gradients (66 atoms, 48 k-points): 21 s on 16 vCPUs (AMD EPYC).", "r²SCAN+rVV10 single point (66 atoms, 48 k-points): 38 s on 16 vCPUs (AMD EPYC).", "Together these used 16 vCPU-minutes."]}}